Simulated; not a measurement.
{"series": "on several surfaces: Si(nPr)(OMe)₃ binds at X–H and loses OMe as MeOH", "what_changes": "the surface", "about": "These values are gathered from the members' own records, and the series may have further members that aren't given here. A pair of members is compared in the methods that have both. The methods disagree on it if two put it in opposite orders, each by more than any stated margin, and it's otherwise too close to tell if one is within that margin. Signs are counted likewise. A percentage is null where the mean size is within the margin. Agreement between methods doesn't show that they're right.", "quantities": [{"quantity": "the barrier from the lowest earlier minimum on the surface to the saddle, in eV"}, {"quantity": "the largest rise on the whole way from the reactants to the products, any desorption included, in eV", "methods_and_checks": [{"for": ["Si(100)-(2×1), with one H on each dimer atom"], "about": "Plane-wave PAW DFT on slabs in the DFT code, with no zero-point terms. A learned potential proposed the structures, r²SCAN+rVV10 converged them, and any other method is a single point on those. This sort of step hasn't been checked against measurements. Where 17 of our saddles' energies from the gas were set against experiments, mostly for small molecules on silicon and metals, r²SCAN+rVV10 was off by 0.38 eV on average (70% of their mean size), and too low in 16. On the same structures the error was 0.30 eV (55%) in rev-vdW-DF2, 0.28 eV (51%) in RPBE. RPBE has no dispersion term, so can put a state that dispersion binds, as it does a large adsorbed molecule, far too high. The methods' agreement is therefore also counted without it."}, {"for": ["amorphous SiO₂ with 4.1 OH per nm²", "β-Si₃N₄(0001) with 6.0 NH₂ and 6.0 NH per nm²"], "about": "Plane-wave PAW DFT on slabs in the DFT code, with no zero-point terms. A learned potential proposed the structures, r²SCAN+rVV10 converged them, and any other method is a single point on those. This sort of step missed our check against measurements. Against 4 measured apparent activation energies, of silanes with silica's OH and of water with Al–CH₃, with zero-point terms added, r²SCAN+rVV10 was off by 0.27 eV on average (31% of their mean size), and too low in 2. On the same structures the error was 0.26 eV (30%) in HSE06-D3(BJ), 0.28 eV (33%) in rev-vdW-DF2, 0.48 eV (56%) in RPBE. Of 5 differences over 0.3 eV between those cases, r²SCAN+rVV10 had the right sign in 3, and was off by 0.45 eV (55%) on average. One reference was measured in supercritical CO₂, and one is our slope through two measured rates. No barrier of a metal precursor, or on a nitride, was checked. As a rough test of energies, one molecule's ligand exchanges in r²SCAN+rVV10 released this share of a whole cycle's measured heat, which includes the film's condensation: 72% for Al₂O₃. RPBE has no dispersion term, so can put a state that dispersion binds, as it does a large adsorbed molecule, far too high. The methods' agreement is therefore also counted without it. A value “on a cluster” is a hybrid's on the slab, corrected to the named method on a cluster that is cut from it, and so isn't independent of that hybrid's."}, {"for": ["hydroxylated monoclinic HfO₂(-111), with 2.3 terminal OH and 2.3 bridging OH per nm²", "α-cristobalite SiO₂(101) with 4.9 single silanols per nm²"], "about": "Plane-wave PAW DFT on slabs in the DFT code, with no zero-point terms. A learned potential proposed the structures, r²SCAN+rVV10 converged them, and any other method is a single point on those. This sort of step missed our check against measurements. Against 4 measured apparent activation energies, of silanes with silica's OH and of water with Al–CH₃, with zero-point terms added, r²SCAN+rVV10 was off by 0.27 eV on average (31% of their mean size), and too low in 2. On the same structures the error was 0.26 eV (30%) in HSE06-D3(BJ), 0.28 eV (33%) in rev-vdW-DF2, 0.48 eV (56%) in RPBE. Of 5 differences over 0.3 eV between those cases, r²SCAN+rVV10 had the right sign in 3, and was off by 0.45 eV (55%) on average. One reference was measured in supercritical CO₂, and one is our slope through two measured rates. No barrier of a metal precursor, or on a nitride, was checked. As a rough test of energies, one molecule's ligand exchanges in r²SCAN+rVV10 released this share of a whole cycle's measured heat, which includes the film's condensation: 72% for Al₂O₃. RPBE has no dispersion term, so can put a state that dispersion binds, as it does a large adsorbed molecule, far too high. The methods' agreement is therefore also counted without it."}], "members": [{"member": "Si(100)-(2×1), with one H on each dimer atom", "r²SCAN+rVV10": 1.87, "HSE06-D3(BJ)": 1.77, "rev-vdW-DF2": 1.81, "RPBE": 2.61, "ωB97M-V": 1.97}, {"member": "amorphous SiO₂ with 4.1 OH per nm²", "note": "It lies at whichever site of one amorphous patch its own search chose, so a difference from another member can be that of their sites.", "r²SCAN+rVV10": 1.41, "CCSD(T) on a cluster": 1.53, "HSE06-D3(BJ)": 1.57, "rev-vdW-DF2": 1.41, "RPBE": 1.31, "ωB97M-V": 1.48}, {"member": "hydroxylated monoclinic HfO₂(-111), with 2.3 terminal OH and 2.3 bridging OH per nm²", "note": "Its own record lists a doubt.", "r²SCAN+rVV10": 1.22, "HSE06-D3(BJ)": 1.15, "rev-vdW-DF2": 1.04, "RPBE": 1.27, "ωB97M-V": 1.22}, {"member": "α-cristobalite SiO₂(101) with 4.9 single silanols per nm²", "note": "Its own record lists a doubt.", "r²SCAN+rVV10": 0.98, "HSE06-D3(BJ)": 1.09, "rev-vdW-DF2": 0.99, "RPBE": 1.85, "ωB97M-V": 1.11}, {"member": "β-Si₃N₄(0001) with 6.0 NH₂ and 6.0 NH per nm²", "note": "Its own record lists a doubt.", "r²SCAN+rVV10": 1.12, "CCSD(T) on a cluster": 1.26, "HSE06-D3(BJ)": 1.18, "rev-vdW-DF2": 1.12, "RPBE": 2.06, "ωB97M-V": 1.21}], "agreement": {"margin": 0.03, "all methods but RPBE and CCSD(T) on a cluster": {"on_each_member's_sign": {"agree": 5, "disagree": 0}, "on_each_pair's_order": {"agree": 9, "disagree": 1}}, "all methods": {"on_each_member's_sign": {"agree": 5, "disagree": 0}, "on_each_pair's_order": {"agree": 6, "disagree": 4}}, "HSE06-D3(BJ) against r²SCAN+rVV10": {"on_each_member's_sign": {"agree": 5, "disagree": 0}, "on_each_pair's_order": {"agree": 9, "disagree": 0, "too_close_to_tell": 1}, "mean_difference": 0.032, "mean_absolute_difference_as_percent_of_the_mean_size": 7.6, "mean_absolute_difference_in_changes_between_members_as_percent_of_their_mean_size": 33.8}, "rev-vdW-DF2 against r²SCAN+rVV10": {"on_each_member's_sign": {"agree": 5, "disagree": 0}, "on_each_pair's_order": {"agree": 9, "disagree": 1}, "mean_difference": -0.046, "mean_absolute_difference_as_percent_of_the_mean_size": 3.8, "mean_absolute_difference_in_changes_between_members_as_percent_of_their_mean_size": 21.3}, "ωB97M-V against r²SCAN+rVV10": {"on_each_member's_sign": {"agree": 5, "disagree": 0}, "on_each_pair's_order": {"agree": 9, "disagree": 0, "too_close_to_tell": 1}, "mean_difference": 0.078, "mean_absolute_difference_as_percent_of_the_mean_size": 5.9, "mean_absolute_difference_in_changes_between_members_as_percent_of_their_mean_size": 14.0}, "RPBE against r²SCAN+rVV10": {"on_each_member's_sign": {"agree": 5, "disagree": 0}, "on_each_pair's_order": {"agree": 6, "disagree": 4}, "mean_difference": 0.5, "mean_absolute_difference_as_percent_of_the_mean_size": 40.9, "mean_absolute_difference_in_changes_between_members_as_percent_of_their_mean_size": 140.1}, "CCSD(T) on a cluster against r²SCAN+rVV10": {"on_each_member's_sign": {"agree": 2, "disagree": 0}, "on_each_pair's_order": {"agree": 1, "disagree": 0}, "mean_difference": 0.13, "mean_absolute_difference_as_percent_of_the_mean_size": 10.3, "mean_absolute_difference_in_changes_between_members_as_percent_of_their_mean_size": 6.9}}}, {"quantity": "the saddle's energy from the gas, in eV"}, {"quantity": "the adsorption energy, in eV", "methods_and_checks": [{"for": ["Si(100)-(2×1), with one H on each dimer atom"], "about": "Plane-wave PAW DFT on slabs in the DFT code, with no zero-point terms. A learned potential proposed the structures, r²SCAN+rVV10 converged them, and any other method is a single point on those. This sort of step hasn't been checked against measurements. Where 17 of our saddles' energies from the gas were set against experiments, mostly for small molecules on silicon and metals, r²SCAN+rVV10 was off by 0.38 eV on average (70% of their mean size), and too low in 16. On the same structures the error was 0.30 eV (55%) in rev-vdW-DF2, 0.28 eV (51%) in RPBE. RPBE has no dispersion term, so can put a state that dispersion binds, as it does a large adsorbed molecule, far too high. The methods' agreement is therefore also counted without it."}, {"for": ["amorphous SiO₂ with 4.1 OH per nm²", "β-Si₃N₄(0001) with 6.0 NH₂ and 6.0 NH per nm²"], "about": "Plane-wave PAW DFT on slabs in the DFT code, with no zero-point terms. A learned potential proposed the structures, r²SCAN+rVV10 converged them, and any other method is a single point on those. This sort of step missed our check against measurements. Against 4 measured apparent activation energies, of silanes with silica's OH and of water with Al–CH₃, with zero-point terms added, r²SCAN+rVV10 was off by 0.27 eV on average (31% of their mean size), and too low in 2. On the same structures the error was 0.26 eV (30%) in HSE06-D3(BJ), 0.28 eV (33%) in rev-vdW-DF2, 0.48 eV (56%) in RPBE. Of 5 differences over 0.3 eV between those cases, r²SCAN+rVV10 had the right sign in 3, and was off by 0.45 eV (55%) on average. One reference was measured in supercritical CO₂, and one is our slope through two measured rates. No barrier of a metal precursor, or on a nitride, was checked. As a rough test of energies, one molecule's ligand exchanges in r²SCAN+rVV10 released this share of a whole cycle's measured heat, which includes the film's condensation: 72% for Al₂O₃. RPBE has no dispersion term, so can put a state that dispersion binds, as it does a large adsorbed molecule, far too high. The methods' agreement is therefore also counted without it. A value “on a cluster” is a hybrid's on the slab, corrected to the named method on a cluster that is cut from it, and so isn't independent of that hybrid's."}, {"for": ["hydroxylated monoclinic HfO₂(-111), with 2.3 terminal OH and 2.3 bridging OH per nm²", "α-cristobalite SiO₂(101) with 4.9 single silanols per nm²"], "about": "Plane-wave PAW DFT on slabs in the DFT code, with no zero-point terms. A learned potential proposed the structures, r²SCAN+rVV10 converged them, and any other method is a single point on those. This sort of step missed our check against measurements. Against 4 measured apparent activation energies, of silanes with silica's OH and of water with Al–CH₃, with zero-point terms added, r²SCAN+rVV10 was off by 0.27 eV on average (31% of their mean size), and too low in 2. On the same structures the error was 0.26 eV (30%) in HSE06-D3(BJ), 0.28 eV (33%) in rev-vdW-DF2, 0.48 eV (56%) in RPBE. Of 5 differences over 0.3 eV between those cases, r²SCAN+rVV10 had the right sign in 3, and was off by 0.45 eV (55%) on average. One reference was measured in supercritical CO₂, and one is our slope through two measured rates. No barrier of a metal precursor, or on a nitride, was checked. As a rough test of energies, one molecule's ligand exchanges in r²SCAN+rVV10 released this share of a whole cycle's measured heat, which includes the film's condensation: 72% for Al₂O₃. RPBE has no dispersion term, so can put a state that dispersion binds, as it does a large adsorbed molecule, far too high. The methods' agreement is therefore also counted without it."}], "members": [{"member": "Si(100)-(2×1), with one H on each dimer atom", "r²SCAN+rVV10": -0.48, "HSE06-D3(BJ)": -0.63, "rev-vdW-DF2": -0.5, "RPBE": 0.35, "ωB97M-V": -0.6}, {"member": "amorphous SiO₂ with 4.1 OH per nm²", "note": "It lies at whichever site of one amorphous patch its own search chose, so a difference from another member can be that of their sites.", "r²SCAN+rVV10": -1.42, "CCSD(T) on a cluster": -1.47, "HSE06-D3(BJ)": -1.55, "rev-vdW-DF2": -1.36, "RPBE": 0.05, "ωB97M-V": -1.47}, {"member": "hydroxylated monoclinic HfO₂(-111), with 2.3 terminal OH and 2.3 bridging OH per nm²", "note": "Its own record lists a doubt.", "r²SCAN+rVV10": -2.32, "HSE06-D3(BJ)": -2.41, "rev-vdW-DF2": -1.85, "RPBE": 0.47, "ωB97M-V": -2.39}, {"member": "α-cristobalite SiO₂(101) with 4.9 single silanols per nm²", "note": "Its own record lists a doubt.", "r²SCAN+rVV10": -1.08, "HSE06-D3(BJ)": -1.12, "rev-vdW-DF2": -1.0, "RPBE": -0.08, "ωB97M-V": -1.06}, {"member": "β-Si₃N₄(0001) with 6.0 NH₂ and 6.0 NH per nm²", "note": "Its own record lists a doubt.", "r²SCAN+rVV10": -0.77, "CCSD(T) on a cluster": -0.81, "HSE06-D3(BJ)": -0.82, "rev-vdW-DF2": -0.69, "RPBE": 0.27, "ωB97M-V": -0.81}], "agreement": {"margin": 0.03, "all methods but RPBE and CCSD(T) on a cluster": {"on_each_member's_sign": {"agree": 5, "disagree": 0}, "on_each_pair's_order": {"agree": 10, "disagree": 0}}, "all methods": {"on_each_member's_sign": {"agree": 1, "disagree": 4}, "on_each_pair's_order": {"agree": 5, "disagree": 5}}, "HSE06-D3(BJ) against r²SCAN+rVV10": {"on_each_member's_sign": {"agree": 5, "disagree": 0}, "on_each_pair's_order": {"agree": 10, "disagree": 0}, "mean_difference": -0.092, "mean_absolute_difference_as_percent_of_the_mean_size": 7.6, "mean_absolute_difference_in_changes_between_members_as_percent_of_their_mean_size": 6.9}, "rev-vdW-DF2 against r²SCAN+rVV10": {"on_each_member's_sign": {"agree": 5, "disagree": 0}, "on_each_pair's_order": {"agree": 10, "disagree": 0}, "mean_difference": 0.134, "mean_absolute_difference_as_percent_of_the_mean_size": 11.7, "mean_absolute_difference_in_changes_between_members_as_percent_of_their_mean_size": 23.1}, "ωB97M-V against r²SCAN+rVV10": {"on_each_member's_sign": {"agree": 5, "disagree": 0}, "on_each_pair's_order": {"agree": 10, "disagree": 0}, "mean_difference": -0.052, "mean_absolute_difference_as_percent_of_the_mean_size": 4.9, "mean_absolute_difference_in_changes_between_members_as_percent_of_their_mean_size": 7.2}, "RPBE against r²SCAN+rVV10": {"on_each_member's_sign": {"agree": 1, "disagree": 4}, "on_each_pair's_order": {"agree": 5, "disagree": 5}, "mean_difference": 1.43, "mean_absolute_difference_as_percent_of_the_mean_size": 117.5, "mean_absolute_difference_in_changes_between_members_as_percent_of_their_mean_size": 101.4}, "CCSD(T) on a cluster against r²SCAN+rVV10": {"on_each_member's_sign": {"agree": 2, "disagree": 0}, "on_each_pair's_order": {"agree": 1, "disagree": 0}, "mean_difference": -0.045, "mean_absolute_difference_as_percent_of_the_mean_size": 4.1, "mean_absolute_difference_in_changes_between_members_as_percent_of_their_mean_size": 1.5}}}, {"quantity": "the reaction energy, in eV", "methods_and_checks": [{"for": ["Si(100)-(2×1), with one H on each dimer atom"], "about": "Plane-wave PAW DFT on slabs in the DFT code, with no zero-point terms. A learned potential proposed the structures, r²SCAN+rVV10 converged them, and any other method is a single point on those. This sort of step hasn't been checked against measurements. Where 17 of our saddles' energies from the gas were set against experiments, mostly for small molecules on silicon and metals, r²SCAN+rVV10 was off by 0.38 eV on average (70% of their mean size), and too low in 16. On the same structures the error was 0.30 eV (55%) in rev-vdW-DF2, 0.28 eV (51%) in RPBE. RPBE has no dispersion term, so can put a state that dispersion binds, as it does a large adsorbed molecule, far too high. The methods' agreement is therefore also counted without it."}, {"for": ["amorphous SiO₂ with 4.1 OH per nm²", "β-Si₃N₄(0001) with 6.0 NH₂ and 6.0 NH per nm²"], "about": "Plane-wave PAW DFT on slabs in the DFT code, with no zero-point terms. A learned potential proposed the structures, r²SCAN+rVV10 converged them, and any other method is a single point on those. This sort of step missed our check against measurements. Against 4 measured apparent activation energies, of silanes with silica's OH and of water with Al–CH₃, with zero-point terms added, r²SCAN+rVV10 was off by 0.27 eV on average (31% of their mean size), and too low in 2. On the same structures the error was 0.26 eV (30%) in HSE06-D3(BJ), 0.28 eV (33%) in rev-vdW-DF2, 0.48 eV (56%) in RPBE. Of 5 differences over 0.3 eV between those cases, r²SCAN+rVV10 had the right sign in 3, and was off by 0.45 eV (55%) on average. One reference was measured in supercritical CO₂, and one is our slope through two measured rates. No barrier of a metal precursor, or on a nitride, was checked. As a rough test of energies, one molecule's ligand exchanges in r²SCAN+rVV10 released this share of a whole cycle's measured heat, which includes the film's condensation: 72% for Al₂O₃. RPBE has no dispersion term, so can put a state that dispersion binds, as it does a large adsorbed molecule, far too high. The methods' agreement is therefore also counted without it. A value “on a cluster” is a hybrid's on the slab, corrected to the named method on a cluster that is cut from it, and so isn't independent of that hybrid's."}, {"for": ["hydroxylated monoclinic HfO₂(-111), with 2.3 terminal OH and 2.3 bridging OH per nm²", "α-cristobalite SiO₂(101) with 4.9 single silanols per nm²"], "about": "Plane-wave PAW DFT on slabs in the DFT code, with no zero-point terms. A learned potential proposed the structures, r²SCAN+rVV10 converged them, and any other method is a single point on those. This sort of step missed our check against measurements. Against 4 measured apparent activation energies, of silanes with silica's OH and of water with Al–CH₃, with zero-point terms added, r²SCAN+rVV10 was off by 0.27 eV on average (31% of their mean size), and too low in 2. On the same structures the error was 0.26 eV (30%) in HSE06-D3(BJ), 0.28 eV (33%) in rev-vdW-DF2, 0.48 eV (56%) in RPBE. Of 5 differences over 0.3 eV between those cases, r²SCAN+rVV10 had the right sign in 3, and was off by 0.45 eV (55%) on average. One reference was measured in supercritical CO₂, and one is our slope through two measured rates. No barrier of a metal precursor, or on a nitride, was checked. As a rough test of energies, one molecule's ligand exchanges in r²SCAN+rVV10 released this share of a whole cycle's measured heat, which includes the film's condensation: 72% for Al₂O₃. RPBE has no dispersion term, so can put a state that dispersion binds, as it does a large adsorbed molecule, far too high. The methods' agreement is therefore also counted without it."}], "members": [{"member": "Si(100)-(2×1), with one H on each dimer atom", "r²SCAN+rVV10": 0.62, "HSE06-D3(BJ)": 0.3, "rev-vdW-DF2": 0.5, "RPBE": 1.22, "ωB97M-V": 0.53}, {"member": "amorphous SiO₂ with 4.1 OH per nm²", "note": "It lies at whichever site of one amorphous patch its own search chose, so a difference from another member can be that of their sites.", "r²SCAN+rVV10": -0.93, "CCSD(T) on a cluster": -0.96, "HSE06-D3(BJ)": -1.03, "rev-vdW-DF2": -0.86, "RPBE": -0.28, "ωB97M-V": -0.94}, {"member": "hydroxylated monoclinic HfO₂(-111), with 2.3 terminal OH and 2.3 bridging OH per nm²", "note": "Its own record lists a doubt.", "r²SCAN+rVV10": -1.97, "HSE06-D3(BJ)": -2.13, "rev-vdW-DF2": -1.62, "RPBE": -0.25, "ωB97M-V": -2.08}, {"member": "α-cristobalite SiO₂(101) with 4.9 single silanols per nm²", "note": "Its own record lists a doubt. In RPBE another of its products lies lower.", "r²SCAN+rVV10": -0.96, "HSE06-D3(BJ)": -1.07, "rev-vdW-DF2": -0.87, "RPBE": 0.0, "ωB97M-V": -1.0}, {"member": "β-Si₃N₄(0001) with 6.0 NH₂ and 6.0 NH per nm²", "note": "Its own record lists a doubt.", "r²SCAN+rVV10": -0.12, "HSE06-D3(BJ)": -0.3, "rev-vdW-DF2": -0.08, "RPBE": 0.7, "ωB97M-V": -0.19}], "agreement": {"margin": 0.03, "all methods but RPBE and CCSD(T) on a cluster": {"on_each_member's_sign": {"agree": 5, "disagree": 0}, "on_each_pair's_order": {"agree": 9, "disagree": 0, "too_close_to_tell": 1}}, "all methods": {"on_each_member's_sign": {"agree": 3, "disagree": 1, "too_close_to_tell": 1}, "on_each_pair's_order": {"agree": 8, "disagree": 1, "too_close_to_tell": 1}}, "HSE06-D3(BJ) against r²SCAN+rVV10": {"on_each_member's_sign": {"agree": 5, "disagree": 0}, "on_each_pair's_order": {"agree": 9, "disagree": 0, "too_close_to_tell": 1}, "mean_difference": -0.174, "mean_absolute_difference_as_percent_of_the_mean_size": 18.9, "mean_absolute_difference_in_changes_between_members_as_percent_of_their_mean_size": 8.5}, "rev-vdW-DF2 against r²SCAN+rVV10": {"on_each_member's_sign": {"agree": 5, "disagree": 0}, "on_each_pair's_order": {"agree": 9, "disagree": 0, "too_close_to_tell": 1}, "mean_difference": 0.086, "mean_absolute_difference_as_percent_of_the_mean_size": 14.6, "mean_absolute_difference_in_changes_between_members_as_percent_of_their_mean_size": 16.4}, "ωB97M-V against r²SCAN+rVV10": {"on_each_member's_sign": {"agree": 5, "disagree": 0}, "on_each_pair's_order": {"agree": 9, "disagree": 0, "too_close_to_tell": 1}, "mean_difference": -0.064, "mean_absolute_difference_as_percent_of_the_mean_size": 7.0, "mean_absolute_difference_in_changes_between_members_as_percent_of_their_mean_size": 4.2}, "RPBE against r²SCAN+rVV10": {"on_each_member's_sign": {"agree": 3, "disagree": 1, "too_close_to_tell": 1}, "on_each_pair's_order": {"agree": 8, "disagree": 0, "too_close_to_tell": 2}, "mean_difference": 0.95, "mean_absolute_difference_as_percent_of_the_mean_size": 103.3, "mean_absolute_difference_in_changes_between_members_as_percent_of_their_mean_size": 42.4}}}]}